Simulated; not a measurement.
{"formula": "TbIrSi3", "space_group": "I4mm", "property": "Seebeck coefficient against doping and temperature", "of": {"carriers": "holes"}, "method": {"name": "Boltzmann equation at a constant relaxation time, on r²SCAN's bands with spin–orbit coupling", "program": "VASP 6.6.1 and BoltzTraP2 26.3.1", "known_error": "In our tests on six undoped semimetals at 300 K, it had the wrong sign in four, and missed the measured coefficients by 9 to 177 μV/K. In later tests with our DFT code on ScAs and WSi₂, whose bands overlap by over 1 eV, it had the right signs, and missed their small coefficients by up to 7 μV/K. Our only test on a doped crystal whose bands overlap by over 0.1 eV in r²SCAN was Cu₃SbSe₄, which is really a semiconductor, and there it missed measured coefficients by up to 340 μV/K."}, "notes": ["The bands are VASP's, with its own PAW files, since our DFT code can't give spin–orbit coupling with the PAW files that we made to hold 4f in the core. So their gap without the coupling can differ from the ground state's.", "Each mass is that of one parabolic band with as many holes and the same conductivity or Seebeck coefficient. Those are of the holes alone, and count the undoped crystal's own among them.", "The values without an axis are for grains of all orientations side by side.", "While one sign of carrier conducts, the coefficient depends on how the relaxation time changes with energy, and not on its length. The second set of values has scattering in proportion to the density of states, which in doped crystals missed measurements by more, nearly always falling short, and sometimes had the wrong sign. Among undoped semimetals it had the measured sign in CoSi, NbP, NbAs, TaAs and ScAs, but on r²SCAN's bands not in Fe₂VAl.", "Doping only moves the Fermi level in the static crystal's bands, which is crude at 10²¹ per cm³. Phonon drag and polarons are left out, and whether the crystal can be so doped or so heated isn't calculated.", "The remaining notes are on the crystal's structure and ground state.", "Tb is calculated as trivalent, with its 4f electrons held in the core, so their moment and levels are left out. Its PAW file is pslibrary's, regenerated with an added f projector that was set by agreement with VASP.", "The ground state's values with spin–orbit coupling are our DFT code's without it, plus the changes that VASP finds in r²SCAN, since our DFT code can't add it with our PAW files that hold 4f electrons in the core."], "caution": "Some of these results are doubtful; see the notes after them.", "structure": {"cell": {"a": 4.176, "c": 9.78}, "sites": [["Tb", "2a", 0, 0, 0], ["Ir", "2a", 0, 0, 0.3447], ["Si", "2a", 0, 0, 0.5824], ["Si", "4b", 0, 0.5, 0.2327]], "relaxed_in": "r²SCAN", "starting_structure": "a calculated one from the Materials Project"}, "values": {"net_doping_per_cm3": [1e+18, 1e+19, 1e+20, 1e+21], "seebeck_coefficient_microvolt_per_K": {"300 K": [2, 2, 2, 3], "600 K": [4, 4, 4, 5], "900 K": [5, 5, 5, 6]}, "seebeck_coefficient_with_scattering_by_density_of_states_microvolt_per_K": {"300 K": [6, 6, 6, 6], "600 K": [11, 11, 11, 10], "900 K": [15, 15, 15, 13]}, "seebeck_coefficient_by_axis_microvolt_per_K": {"a": {"300 K": [2, 2, 2, 3], "600 K": [2, 2, 2, 4], "900 K": [1, 1, 2, 3]}, "c": {"300 K": [4, 4, 4, 4], "600 K": [7, 7, 7, 7], "900 K": [12, 12, 12, 11]}}, "conductivity_over_relaxation_time_1e18_per_ohm_m_s": {"300 K": [340, 340, 340, 350], "600 K": [340, 340, 340, 350], "900 K": [340, 340, 340, 350]}, "conductivity_over_relaxation_time_by_axis_1e18_per_ohm_m_s": {"a": {"300 K": [340, 340, 340, 350], "600 K": [340, 340, 340, 350], "900 K": [350, 350, 350, 350]}, "c": {"300 K": [330, 330, 330, 340], "600 K": [330, 330, 330, 340], "900 K": [330, 330, 330, 340]}}, "undoped_seebeck_coefficient_microvolt_per_K": {"300 K": 2, "600 K": 4, "900 K": 5}, "undoped_seebeck_coefficient_with_scattering_by_density_of_states_microvolt_per_K": {"300 K": 6, "600 K": 11, "900 K": 15}, "undoped_seebeck_coefficient_by_axis_microvolt_per_K": {"a": {"300 K": 2, "600 K": 2, "900 K": 1}, "c": {"300 K": 4, "600 K": 7, "900 K": 12}}, "undoped_conductivity_over_relaxation_time_1e18_per_ohm_m_s": {"300 K": 340, "600 K": 340, "900 K": 340}, "undoped_conductivity_over_relaxation_time_by_axis_1e18_per_ohm_m_s": {"a": {"300 K": 340, "600 K": 340, "900 K": 350}, "c": {"300 K": 330, "600 K": 330, "900 K": 330}}, "undoped_carriers_of_each_sign_per_cm3": {"300 K": 3.4e+21, "600 K": 3.4e+21, "900 K": 3.5e+21}, "fermi_level_below_the_valence_band_top_eV": {"300 K": [0.65, 0.65, 0.66, 0.72], "600 K": [0.65, 0.65, 0.66, 0.72], "900 K": [0.66, 0.66, 0.66, 0.73]}, "conductivity_mass_in_electron_masses": {"300 K": [0.68, 0.68, 0.68, 0.65], "600 K": [0.67, 0.67, 0.67, 0.65], "900 K": [0.67, 0.67, 0.67, 0.66]}, "seebeck_mass_in_electron_masses": {"300 K": [1.3, 1.3, 1.3, 1.3], "600 K": [1.2, 1.2, 1.2, 1.2], "900 K": [1.2, 1.2, 1.2, 1.2]}, "highest_power_factor_over_relaxation_time_1e10_W_per_m_K2_s": {"300 K": 0.33, "600 K": 0.81, "900 K": 1.2}, "doping_at_that_power_factor_per_cm3": {"300 K": 9e+20, "600 K": 1e+21, "900 K": 1e+21}, "seebeck_coefficient_at_that_power_factor_microvolt_per_K": {"300 K": 3, "600 K": 5, "900 K": 6}, "overlap_of_these_bands_eV": 1.94}, "ground_state": {"method": "r²SCAN", "program": "our DFT code", "energy_above_hull_meV_per_atom": 0, "magnetic_order_without_4f_moments": "none"}, "notes_on_the_results": {"notes": ["The undoped crystal's own electrons and holes change the coefficient by 10 μV/K or more up to 10²¹ per cm³ at 300 K, up to 10²¹ at 600 K and up to 10²¹ at 900 K, and the second set's often at heavier doping and lower temperature too. Those values hang on the overlap, and on giving electrons and holes the same relaxation time. In our DFT code and without spin–orbit coupling, HSE06 gives these bands no gap.", "The bands have an overlap of 1.94 eV, against an overlap of 1.88 eV without spin–orbit coupling. A narrow gap or an overlap can change much with the method, and these results with it. The 4f electrons of Tb are held in the core. That leaves out their moments, which would scatter the carriers, and their levels, which may lie in the gap and trap them.", "Within 0.3 eV of their top, the valence bands have maxima at a point near k = (0.04, 0.04, 1) (one valley, in one spin–orbit branch), at a point near k = (0.25, 0, 1) (4 valleys, in one spin–orbit branch, 0.03 eV lower) and at a point near k = (0.26, 0, 0.99) (4 valleys, in one spin–orbit branch, 0.11 eV lower). Here k is in the reciprocal axes of the conventional cell. Valleys with a barrier of under 15 meV between them count as one. Where the coupling parts the spins, a valley that is named for a point may lie beside it.", "BoltzTraP2 interpolated the bands from 816 k-points that symmetry leaves distinct, and misses further points in and around the overlap by about 5 meV.", "If the real crystal has a gap, even HSE06 may leave it too narrow or closed, since the structure was relaxed without one, which can move the bonds that set it.", "The undoped values hang on the overlap, and the coefficient above all on the assumption that electrons and holes have the same relaxation time.", "The highest power factor is sought among the dopings of 10¹⁷ to 10²¹ per cm³ that give the coefficient the carriers' own sign, and leave the Fermi level within 0.5 eV of the overlap. At 600 and 900 K it is still rising at one of those limits. At 300, 600 and 900 K its coefficient is under 100 μV/K in size, so the carriers' own conduction of heat would leave a poor thermoelectric."]}, "run_times": {"this_property": ["VASP, r²SCAN single point, 2 runs (5 atoms): 30 s (75 k-points, light settings) and 2.0 min (512 k-points) on 4 vCPUs (AMD EPYC).", "VASP, r²SCAN single point with band energies (5 atoms, 512 k-points, bands at 153 k-points): 2.1 min on 4 vCPUs (AMD EPYC).", "VASP, r²SCAN+SOC single point with band energies, 4 runs (5 atoms, 600 k-points): from 9.8 min (bands at 60 k-points) to 15 min (bands at 277 k-points) on 16 vCPUs (AMD EPYC), summing to 55 min.", "BoltzTraP2, band interpolation and Boltzmann transport (5 atoms, 12 bands, 816 irreducible k-points): 48 s on 4 vCPUs (AMD EPYC).", "BoltzTraP2, band interpolation and search for valleys (5 atoms, 12 bands, 816 irreducible k-points): 39 s on 4 vCPUs (AMD EPYC).", "Together these used 15 vCPU-hours."]}}